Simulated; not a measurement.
{"formula": "VAlAsO", "space_group": "P4/nmm", "property": "surface energy and work function", "of": {"face": "(1 1 0)", "termination": "half a plane of AlAs, with VO at 1.26 Å beneath it as cut"}, "method": {"name": "r²SCAN on a slab", "program": "dft", "known_error": "In our r²SCAN tests on four faces of Fe and Ni, work functions were 0.25 to 1.0 eV too low, and Fe's mean surface energy matched measurement; other magnets' are untested."}, "notes": ["The slab was started in the crystal's magnetic order, and no other was tried at the face.", "The surface stress is rough: in our test on one face of a metal, it went from 0.8 to 1.9 N/m with the mesh and the thickness.", "The moments are sizes, for each element's outermost atoms, however deep those lie. Each is within a sphere whose radius is about 0.4 of its atom's shortest bond, so a change in that bond at the face changes the value by that alone.", "The cut leaves half of one plane on each side, and a face that ends in a whole plane can have very different values.", "The cut breaks 9.3 Al–O (1.95 Å), 9.3 V–As (2.50 Å) and 4.6 V–V (2.52 Å) bonds per nm², besides 9.3 Al–As (3.07 Å) contacts, for the two new faces together.", "The slab is bare and stoichiometric. A learned potential (PET-OMat) chose its cut and starting positions, from which r²SCAN relaxed it, with its middle held. A reconstruction may have been missed, and no other thickness was tried.", "The remaining notes are on the crystal's structure and ground state.", "r²SCAN can give a metal moments that are too large, or that the real one lacks, and can choose the wrong order."], "caution": "Some of these results are doubtful; see the notes after them.", "values": {"surface_energy_J_per_m2": null, "work_function_eV": 4.83, "tensile_surface_stress_averaged_over_directions_N_per_m": 1.3, "outer_atoms_move_out_from_slab_middle_A": {"Al": -0.71, "As": 0.53}, "moment_within_spheres_of_topmost_atoms_μB": {"V": 2.15}, "their_moment_within_spheres_in_the_crystal_μB": {"V": 0.83}}, "structure": {"origin_choice": 2, "cell": {"a": 3.565, "c": 8.549}, "sites": [["V", "2a", 0.75, 0.25, 0], ["Al", "2c", 0.25, 0.25, 0.4089], ["As", "2c", 0.25, 0.25, 0.7952], ["O", "2b", 0.75, 0.25, 0.5]], "relaxed_in": "r²SCAN", "starting_structure": "a calculated one from the Open Quantum Materials Database", "slab": {"atoms": 40, "thickness_A": 12.6, "surface_cell": {"a": 5.04, "b": 8.55, "gamma": 90.0}}}, "ground_state": {"method": "r²SCAN", "program": "dft", "energy_above_hull_meV_per_atom": 578, "magnetic_order": "antiferromagnetic"}, "notes_on_the_results": {"notes": ["Relaxed in a learned potential, the crystal would itself distort in this face's cell. That may have lowered the surface energy by up to 0.11 J/m², so it isn't given as a value. The slab's free planes may have distorted too, so its other values are less sure.", "Relaxing forms new V–As bonds of 2.61 Å in place of severed ones.", "It moves As atoms by up to 2.4 Å, so the values are of a face that has rearranged, and may no longer end as it was cut.", "The atoms of so soft a crystal can stay where the learned potential left them, with forces under the limit, so the outer atoms' moves are unsure."]}, "run_times": {"this_property": ["The learned potential PET-OMat, first guess at the structure, which DFT may not use (8 atoms): 7 s on 4 vCPUs (AMD EPYC).", "The learned potential PET-OMat, screening and relaxations of candidate slabs, 3 runs (at most 96 atoms): from 50 s (1 face) to 2.5 min (12 faces) on 16 vCPUs (Intel Xeon), summing to 4.2 min.", "r²SCAN relaxation in a fixed cell, 2 runs (spin-polarised, cell with vacuum): 27 min (40 atoms, 40 k-points, 29 steps) and 40 min (80 atoms, 16 k-points, 22 steps) on 16 vCPUs (Intel Xeon).", "r²SCAN single point, 4 runs (spin-polarised): from 1.7 min (8 atoms, 2,002 k-points) to 13 min (80 atoms, 36 k-points, cell with vacuum) on 16 vCPUs, summing to 20 min.", "Together these used 25 vCPU-hours.", "These runs were for 2 cuts of its faces together."]}}